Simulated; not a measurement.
{"formula": "URu2Si2", "space_group": "I4/mmm", "property": "a first look at the phonon spectrum and its stability", "method": {"name": "harmonic phonons in a learned potential, starting from the crystal as relaxed in r²SCAN", "program": "the learned potential PET-OMat", "settings": {"potential": "PET-OMat"}, "run_in": "PET-OMat", "by_quantity": ["standard entropy: PET-OMat, harmonic, on a structure that the potential relaxed and DFT didn't, at 298 K", "heat capacity: PET-OMat, harmonic, at constant volume, on a structure that the potential relaxed and DFT didn't, at 298 K", "highest phonon at Γ without LO–TO splitting: PET-OMat, harmonic, on a structure that the potential relaxed and DFT didn't"], "in_general": "The potential, and not DFT, relaxes the crystal. Force constants come from moving each atom in a supercell. A potential has no electric fields or spins, so the LO–TO splitting is missing. In PET-MAD, 14 of 217 non-magnetic crystals known at room temperature have imaginary modes, and nine in ten of the stable ones' entropies lie within 8% of measured ones (CRC Handbook; Robie and Hemingway, 1995). The potential gives the forces, and no DFT is run. Our own scripts relax the crystal, and find the force constants and frequencies at the calculated wavevectors. phonopy interpolates, and the scripts sum over its modes."}, "notes": ["Dispersion: every mode's frequency in cm⁻¹ along three lines from Γ, in the reciprocal axes of the conventional cell, up to the wave that doubles the primitive cell. A point with * is interpolated."], "structure": {"cell": {"a": 4.165, "c": 9.554}, "sites": [["U", "2a", 0, 0, 0], ["Ru", "4d", 0, 0.5, 0.25], ["Si", "4e", 0, 0, 0.3702]], "relaxed_in": "r²SCAN", "starting_structure": "a measured one from the Crystallography Open Database"}, "values": {"has_no_imaginary_phonon_by_a_learned_potential": true, "lowest_optical_phonon_at_Γ_(negative_if_imaginary)_by_a_learned_potential_in_cm⁻¹": 89, "highest_phonon_at_Γ_without_the_LO_shift_by_a_learned_potential_in_cm⁻¹": 445, "lowest_phonon_among_the_waves_that_double_the_cell_(negative_if_imaginary)_by_a_learned_potential_in_cm⁻¹": 56, "most_imaginary_phonon_(negative_or_0_if_there_is_none)_by_a_learned_potential_in_cm⁻¹": 0, "top_of_the_phonon_spectrum_by_a_learned_potential_in_cm⁻¹": 445, "mean_phonon_frequency_by_a_learned_potential_in_cm⁻¹": 222, "ratio_of_the_lowest_phonon_gap's_upper_edge_to_its_lower_(1_if_there_is_no_gap)_by_a_learned_potential": 1.33, "zero-point_energy_by_a_learned_potential_in_meV_per_atom": 41.3, "vibrational_entropy_at_298_K_by_a_learned_potential_in_J/(K·mol_of_atoms)": 29.7, "harmonic_heat_capacity_at_298_K_by_a_learned_potential_in_J/(K·mol_of_atoms)": 22.2}, "notes_on_the_results": {"notes": ["Harmonic phonons in the learned potential PET-OMat, which learned PBE, from moving each atom in a supercell at least 11 Å across. The potential itself relaxed the crystal, to 16.43 Å³ per atom, and every value here is for that structure, which DFT didn't relax. PET-OMat takes no spins as input, and learned mostly from parallel ones.", "Stability: no mode is imaginary at the wavevectors that were calculated, and the interpolation finds none between them, though it can miss a weak instability to a uniform strain.", "At Γ the optical modes are at 89, 102 (×2), 145, 198 (×2), 322, 364 (×2), 375 (×2) and 445 cm⁻¹. No mode elsewhere is higher.", "On the zone's boundary, where a wave doubles the cell, the lowest mode at each point is 56 cm⁻¹ at q = (1/2, 1/2, 0), 66 cm⁻¹ at q = (1/2, 0, 1/2) and 73 cm⁻¹ at q = (0, 0, 1). The softest has 57% of its kinetic energy on Ru, 31% on U and 11% on Si. Ru moves furthest. Here q is in the reciprocal axes of the conventional cell.", "Branches, with each element's share of their kinetic energy: 9 from 0 to 231 cm⁻¹ (57% Ru, 33% U); 1 from 307 to 335 cm⁻¹ (76% Si, 24% Ru); 4 from 355 to 376 cm⁻¹ (85% Si, 14% Ru); 1 from 415 to 445 cm⁻¹ (95% Si). The widest gap between them spans 76 cm⁻¹. The lowest gap runs from 231 to 307 cm⁻¹, and the frequency of its upper edge is 1.33 times that of its lower edge.", "The mean frequency is 222 cm⁻¹. By element it is 79 for U, 180 for Ru and 335 for Si. At 298 K the root-mean-square displacement along one axis, averaged over all directions, is 0.076 Å for U, 0.068 Å for Ru and 0.072 Å for Si.", "The zero-point energy is 41.3 meV per atom, and the vibrational free energy, with it, is −5 meV per atom at 298 K, −126 at 600 K and −345 at 1000 K. At 298 K the entropy is 29.7 and the heat capacity at constant volume 22.2 J/(K·mol of atoms), which is 89% of 3R. These leave out anharmonicity, thermal expansion and any part of the electrons or spins.", "Along (ζ, 0, 0), ζ = 0: 0 (×3), 89, 102 (×2), 145, 198 (×2), 322, 364 (×2), 375 (×2), 445; ζ = 1/4*: 53, 60, 76, 80, 116, 117, 162, 190, 208, 322, 363, 366, 368, 371, 432; ζ = 1/2: 67, 80, 95, 102, 111, 156, 163, 199, 222, 319, 355, 360, 366, 368, 418; ζ = 3/4*: 77, 82, 84, 116, 123, 125, 161, 184, 221, 307, 362, 363, 364, 373, 417; ζ = 1: 73 (×2), 85 (×2), 99, 145, 161, 191 (×2), 312, 360 (×2), 376 (×2), 415.", "Along (ζ, ζ, 0), ζ = 0: as above; ζ = 1/8*: 29, 38, 67, 84, 100, 124, 146, 195, 204, 321, 364, 365, 371, 374, 438; ζ = 1/4: 49, 67, 76, 90, 94, 156, 174, 183, 209, 323, 362, 364, 367, 369, 424; ζ = 3/8*: 56, 67, 83, 84, 90, 162, 172, 196, 209, 330, 360, 362, 362, 364, 417; ζ = 1/2: 56, 66, 75, 78, 97, 152, 180, 185, 221, 334, 358, 359, 361, 363, 417.", "Along (0, 0, ζ), ζ = 0: as above; ζ = 1/4*: 23 (×2), 46, 94, 100 (×2), 147, 197 (×2), 320, 364 (×2), 375 (×2), 441; ζ = 1/2: 45 (×2), 81, 96 (×2), 111, 153, 195 (×2), 316, 362 (×2), 376 (×2), 432; ζ = 3/4*: 63 (×2), 91 (×2), 96, 135, 159, 193 (×2), 313, 361 (×2), 376 (×2), 421; ζ = 1: 73 (×2), 85 (×2), 99, 145, 161, 191 (×2), 312, 360 (×2), 376 (×2), 415."]}, "run_times": {"this_calculation": ["The learned potential PET-OMat, relaxation, and finite-displacement phonons in a supercell (160 atoms, 30 displacements): 17 s on 4 vCPUs (Intel Xeon).", "phonopy, phonon spectrum and thermal properties from given force constants (5 atoms): 1 s on 4 vCPUs (Intel Xeon).", "phonopy, phonon dispersion from given force constants (5 atoms): 1 s on 4 vCPUs (Intel Xeon).", "Together these used 76 vCPU-seconds."]}}